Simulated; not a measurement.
{"formula": "SrF4", "space_group": "C2/m", "property": "Seebeck coefficient against doping and temperature", "of": {"carriers": "electrons"}, "method": {"name": "Boltzmann equation at a constant relaxation time, on HSE06's bands with spin–orbit coupling, as our own script fitted them to its levels and r²SCAN's", "program": "The DFT code and BoltzTraP2 26.3.1", "known_error": "In our only tests with gaps over 1 eV in r²SCAN, on three oxides and TiCoSb, whose gaps reach 2.2 eV, it fell short of all 14 measured coefficients, typically by a third."}, "notes": ["BoltzTraP2 interpolated the bands from 687 k-points that symmetry leaves distinct, and misses further points near the edges by about 2 meV.", "Each mass is that of one parabolic band with as many electrons and the same conductivity or Seebeck coefficient.", "While one sign of carrier conducts, the coefficient depends on how the relaxation time changes with energy, and not on its length. The second set of values has scattering in proportion to the density of states, which in doped crystals missed measurements by more, nearly always falling short, and sometimes had the wrong sign.", "Doping only moves the Fermi level in the static crystal's bands, which is crude at 10²¹ per cm³. Phonon drag and polarons are left out, and whether the crystal can be so doped or so heated isn't calculated.", "The remaining notes are on the crystal's structure and ground state.", "The gap of a halide in r²SCAN is typically 25 to 35% too narrow, by our tests."], "caution": "Some of these results are doubtful; see the notes after them.", "values": {"net_doping_per_cm3": [1e+18, 1e+19, 1e+20, 1e+21], "seebeck_coefficient_microvolt_per_K": {"300 K": [-895, -696, -498, -298], "600 K": [-902, -704, -505, -304], "900 K": [-900, -702, -503, -302]}, "seebeck_coefficient_with_scattering_by_density_of_states_microvolt_per_K": {"300 K": [-904, -706, -508, -312], "600 K": [-929, -731, -532, -332], "900 K": [-924, -726, -528, -327]}, "seebeck_coefficient_by_axis_microvolt_per_K": {"best conducting": {"300 K": [-896, -697, -499, -299], "600 K": [-902, -704, -505, -305], "900 K": [-900, -702, -503, -303]}, "second": {"300 K": [-881, -682, -484, -284], "600 K": [-895, -697, -498, -298], "900 K": [-896, -698, -499, -298]}, "third": {"300 K": [-888, -689, -491, -291], "600 K": [-900, -702, -504, -303], "900 K": [-900, -702, -503, -302]}}, "conductivity_over_relaxation_time_1e18_per_ohm_m_s": {"300 K": [0.0027, 0.027, 0.27, 2.7], "600 K": [0.002, 0.02, 0.2, 1.9], "900 K": [0.0015, 0.015, 0.15, 1.5]}, "conductivity_over_relaxation_time_by_axis_1e18_per_ohm_m_s": {"best conducting": {"300 K": [0.0074, 0.074, 0.74, 7.3], "600 K": [0.0054, 0.054, 0.53, 5.3], "900 K": [0.0041, 0.041, 0.41, 4.0]}, "second": {"300 K": [0.00047, 0.0047, 0.047, 0.46], "600 K": [0.00031, 0.0031, 0.031, 0.3], "900 K": [0.00023, 0.0023, 0.023, 0.23]}, "third": {"300 K": [0.00031, 0.0031, 0.03, 0.3], "600 K": [0.00021, 0.0021, 0.021, 0.21], "900 K": [0.00016, 0.0016, 0.016, 0.16]}}, "fermi_level_above_the_conduction_band_bottom_eV": {"300 K": [-0.22, -0.16, -0.1, -0.04], "600 K": [-0.48, -0.36, -0.24, -0.12], "900 K": [-0.74, -0.56, -0.38, -0.2]}, "conductivity_mass_in_electron_masses": {"300 K": [10, 10, 10, 11], "600 K": [14, 14, 14, 15], "900 K": [19, 19, 19, 19]}, "seebeck_mass_in_electron_masses": {"300 K": [22, 22, 22, 22], "600 K": [12, 12, 12, 11], "900 K": [7.8, 7.8, 7.7, 7.5]}, "highest_power_factor_over_relaxation_time_1e10_W_per_m_K2_s": {"300 K": 24, "600 K": 18, "900 K": 13}, "doping_at_that_power_factor_per_cm3": {"300 K": 1e+21, "600 K": 1e+21, "900 K": 1e+21}, "seebeck_coefficient_at_that_power_factor_microvolt_per_K": {"300 K": -298, "600 K": -304, "900 K": -302}, "gap_of_these_bands_eV": 3.76}, "structure": {"cell": {"a": 7.038, "b": 4.04, "c": 5.412, "beta": 116.79}, "sites": [["Sr", "2a", 0, 0, 0], ["F", "4i", 0.2731, 0, 0.8331], ["F", "4i", 0.4336, 0, 0.5798]], "relaxed_in": "r²SCAN", "starting_structure": "a calculated one from the Open Quantum Materials Database"}, "ground_state": {"method": "r²SCAN", "program": "dft", "energy_above_hull_meV_per_atom": 78, "magnetic_order": "none"}, "notes_on_the_results": {"notes": ["The electrons are so heavy that they may hop rather than move in bands, which the calculation assumes.", "The bands are r²SCAN's, corrected by a fit to HSE06's own levels at 92 k-points. Near the edges the fit misses a point that is left out of it by about 16 meV, on average.", "The bands have a gap of 3.76 eV, against a gap of 2.46 eV in r²SCAN with spin–orbit coupling.", "Within 0.3 eV of their bottom, the conduction bands have minima at the zone-boundary point k = (1, 0, −0.5) (one valley). Here k is in the reciprocal axes of the conventional cell. Valleys with a barrier of under 15 meV between them count as one.", "The values without an axis are for grains of all orientations side by side. In so low a symmetry the axes are the conductivity's principal ones, which are found anew at each doping and temperature. It can conduct under 5% as well along the third as it does at best, so the coefficient there is of little use.", "The highest power factor is sought among the dopings of 10¹⁷ to 10²¹ per cm³ that give the coefficient the carriers' own sign, and leave the Fermi level within 0.5 eV of the gap. At 300, 600 and 900 K it is still rising at one of those limits.", "The remaining notes are on the crystal's structure and ground state.", "The crystal's relaxation began in space group P-1 with 10 atoms in the primitive cell, and ended within 0.03 Å of the higher symmetry of space group C2/m."]}, "run_times": {"this_property": ["r²SCAN+SOC single point with band energies, 4 runs (5 atoms, 144 k-points): from 9 s (bands at 152 k-points) to 13 s (bands at 299 k-points) on 16 vCPUs (Intel Xeon), summing to 41 s.", "r²SCAN+SOC single point with band energies, 2 runs (5 atoms, 144 k-points): 7 s (bands at 24 k-points) and 15 s (bands at 59 k-points) on 4 vCPUs (Intel Xeon).", "Gaussian-process model of a hybrid's correction to the bands, 4 runs: 3 to 5 s each on 4 vCPUs (AMD EPYC), summing to 16 s.", "HSE06+SOC single point with band energies, 3 runs (5 atoms, 75 k-points, light settings): from 21 s (bands at 20 k-points) to 34 s (bands at 28 k-points) on 16 vCPUs (Intel Xeon), summing to 81 s.", "BoltzTraP2, band interpolation and Boltzmann transport (5 atoms, 6 bands, 687 irreducible k-points): 21 s on 4 vCPUs (AMD EPYC).", "BoltzTraP2, band interpolation and search for valleys (5 atoms, 6 bands, 687 irreducible k-points): 11 s on 4 vCPUs (AMD EPYC).", "Together these used 37 vCPU-minutes."]}}